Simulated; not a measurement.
{"formula": "Al2GeS", "space_group": "I-42d", "property": "piezoelectric response", "method": {"name": "r²SCAN, from the Berry phases and stresses of strained cells, the Born charges and the vibrations at Γ, at 0 K", "program": "dft", "known_error": "In our tests of r²SCAN on three crystals like wurtzite, d₃₃ was 2 to 20% from the measured one, and a soft crystal's coefficients, or those whose electrons' and atoms' parts largely cancel, can be much further off."}, "notes": ["The coefficients are the independent ones of one domain, in Voigt's notation, with x along a and y in the plane of a and b. e is for a held strain, and d for a free crystal.", "The remaining notes are on the crystal's structure and ground state.", "The gap in r²SCAN is typically 20 to 30% too narrow, by our tests."], "caution": "Some of these results are doubtful; see the notes after them.", "values": {"largest_longitudinal_e_C_per_m2": 0.22, "largest_longitudinal_d_pC_per_N": 2.2, "largest_shear_d_pC_per_N": 4.4, "size_of_hydrostatic_d_pC_per_N": 0.0, "largest_longitudinal_g_mV_m_per_N": 19.8, "largest_thickness_coupling_k2_percent": 0.3, "largest_shear_thickness_coupling_k2_percent": 0.9, "largest_clamped_film_e31f_C_per_m2": 0.21, "largest_harvesting_figure_GPa": 0.4, "e_C_per_m2": {"e14": 0.21, "e36": 0.13}, "d_pC_per_N": {"d14": 4.4, "d36": 2.5}, "elastic_constants_GPa": {"C11": 99.5, "C12": 56.4, "C13": 50.3, "C33": 109, "C44": 49.1, "C66": 54.1}}, "structure": {"cell": {"a": 5.563, "c": 11.317}, "sites": [["Al", "8d", 0.2485, 0.25, 0.125], ["Ge", "4a", 0, 0, 0], ["S", "4b", 0, 0, 0.5]], "relaxed_in": "r²SCAN", "starting_structure": "a calculated one from the Alexandria database"}, "ground_state": {"method": "r²SCAN", "program": "dft", "energy_above_hull_meV_per_atom": 41, "magnetic_order": "none"}, "notes_on_the_results": {"notes": ["The longitudinal e is largest in size along (x, y, z) = (0.58, 0.58, 0.58), at +0.22 C/m². Of that, +0.87 comes from the electrons with the atoms held, and −0.65 from the atoms' shifts.", "A plate's most nearly longitudinal thickness vibration has a coupling k² of up to 0.3%, with the plate's normal along (x, y, z) = (0.58, 0.58, 0.57). Along it, the static permittivity with the cell held is 12.2, and the stiffness against stretching is 137 GPa. A shear thickness vibration's k² is up to 0.9%, with the normal along the lattice's [110]. Its motion is along (x, y, z) = (0.00, 0.00, 1.00), with an e of 0.21 C/m² in size and a stiffness at zero field of 49.1 GPa. The static permittivity along that normal is 12.0.", "In a film that its substrate holds in the plane, the transverse coefficient e₃₁,f, which is the charge on its faces for a stretch in the plane, is up to 0.21 C/m² in size, with the film's normal along a. With that normal, e₃₁,f is −0.21 C/m² for a stretch along (x, y, z) = (0.00, 0.71, −0.71), against +0.21 for one across that. Of the −0.21, −0.78 comes from the electrons with the atoms held, and +0.57 from the atoms' shifts, to which the vibration at 386 cm⁻¹ (74% Al and 24% Ge, by kinetic energy) gives +0.31. The harvesting figure e₃₁,f²/ε is up to 0.4 GPa, with the normal along a, where the film's relative permittivity is 12.0.", "In size, the largest longitudinal d is 2.2 pC/N, along (x, y, z) = (0.58, 0.58, 0.58). The largest voltage coefficient g of a plate with electrodes on its faces, which is d over the free crystal's permittivity, both along its normal, is 19.8 mV m/N, along (x, y, z) = (0.58, 0.58, 0.57). The largest shear coefficient of any cut is 4.4 pC/N in size, with the field along a, and the shear in the plane normal to the field. The crystal isn't polar, so an equal pressure on all sides gives no polarisation.", "The electrons' and the atoms' parts largely cancel, so e and the figures that follow from it are rough."]}, "run_times": {"this_property": ["r²SCAN DFPT Γ-point phonons, permittivity and Born charges with their ground state (8 atoms, 5×5×5 k-mesh, further k-points of its own for the field's response): 36 s on 4 vCPUs (AMD EPYC 9R45).", "r²SCAN single point with Berry-phase polarisation, 5 runs (8 atoms, 6×6×6 k-mesh): 11 to 40 s each on 4 vCPUs, summing to 1.8 min.", "Together these used 9.7 vCPU-minutes."]}}